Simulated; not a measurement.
{"formula": "Cr2B3", "space_group": "Cmcm", "property": "magnetic ground state among collinear orders", "method": {"name": "r²SCAN", "program": "dft", "known_error": "On metals of V to Ni other than oxides and halides in our tests, it told rightly whether a magnet has a net moment or is an antiferromagnet in 82 of 96, made strong magnets' net moments 14% too large on average, and gave moments to 13 of 22 that have no magnetic order."}, "notes": ["The moments are spins alone, and a site's is that within a sphere whose radius is about 0.4 of its atom's shortest bond.", "A label such as Cr1 counts that element's sites, in the structure's order.", "r²SCAN puts the magnetic metals Cr, Fe and Co too low in energy beside many of their compounds, so one that has been made can seem unstable, most of all where that element is among its competing phases.", "r²SCAN can give a metal moments that are too large, or that the real one lacks, and can choose the wrong order."], "caution": "Some of these results are doubtful; see the notes after them.", "structure": {"cell": {"a": 3.011, "b": 18.015, "c": 2.935}, "sites": [["Cr", "4c", 0, 0.0731, 0.25], ["Cr", "4c", 0, 0.7964, 0.25], ["B", "4c", 0, 0.3813, 0.25], ["B", "4c", 0, 0.4762, 0.25], ["B", "4c", 0, 0.6722, 0.25]], "relaxed_in": "r²SCAN", "starting_structure": "a measured one from the Crystallography Open Database"}, "values": {"magnetic_order": "antiferromagnetic", "kind_of_order_is_decided_in_this_method": true, "net_moment_μB_per_formula_unit": 0.0, "site_moments_μB": {"Cr1": [1.69, -1.69], "Cr2": [0.86, -0.86]}, "list_of_orders": [{"order": "the ground state's order (spins opposed in half of the Cr2–Cr2 pairs at 2.70 Å, half of the Cr1–Cr2 pairs at 2.76 Å, none of the Cr2–Cr2 pairs at 3.02 Å, none of the Cr1–Cr2 pairs at 4.30 Å, none at 4.97 Å and half at 4.99 Å)", "energy_meV_per_magnetic_atom": -22}, {"order": "spins opposed in half of the Cr2–Cr2 pairs at 2.70 Å, half of the Cr1–Cr2 pairs at 2.76 Å, none of the Cr2–Cr2 pairs at 3.02 Å, none of the Cr1–Cr2 pairs at 4.30 Å, all at 4.97 Å and half at 4.99 Å", "energy_meV_per_magnetic_atom": -21}, {"order": "spins opposed in half of the Cr2–Cr2 pairs at 2.70 Å, half of the Cr1–Cr2 pairs at 2.76 Å, none of the Cr2–Cr2 pairs at 3.02 Å, all of the Cr1–Cr2 pairs at 4.30 Å, none at 4.97 Å and half at 4.99 Å (0.2 to 1.7 μB on Cr)", "energy_meV_per_magnetic_atom": -11.7}, {"order": "spins opposed in all of the Cr2–Cr2 pairs at 2.70 Å, all of the Cr1–Cr2 pairs at 2.76 Å, none of the Cr2–Cr2 pairs at 3.02 Å, none of the Cr1–Cr2 pairs at 4.30 Å, all at 4.97 Å and all at 4.99 Å", "energy_meV_per_magnetic_atom": -5.3}, {"order": "spins opposed in none of the Cr2–Cr2 pairs at 2.70 Å, all of the Cr1–Cr2 pairs at 2.76 Å, none of the Cr2–Cr2 pairs at 3.02 Å, all of the Cr1–Cr2 pairs at 4.30 Å, all at 4.97 Å and all at 4.99 Å", "energy_meV_per_magnetic_atom": 0}]}, "ground_state": {"method": "r²SCAN", "program": "dft", "energy_above_hull_meV_per_atom": 12}, "notes_on_the_results": {"notes": ["By their coarse meshes of k-points, the list's energies can be several meV off.", "Spins are opposed in half of the Cr2–Cr2 pairs at 2.69 Å and in half of the Cr1–Cr2 pairs at 2.77 Å. The spins form (001) layers 1.5 Å apart, two up and two down.", "This is the lowest state found from 24 collinear starts. The list's distances and energies, per Cr, are from rougher runs with fewer k-points, on the structure relaxed from parallel spins. With the two compared states relaxed and with the full k-points, this state lies 24 meV per Cr below the state that parallel spins led to. Some spins of a parallel start turned over by themselves, so there is no relaxed parallel state to compare with. The list leaves out further states, from −0.5 up.", "In its magnetic order, a distortion strains the crystal by up to 0.2% and shifts atoms by up to 0.01 Å, which is averaged out in the structure that is given."]}}